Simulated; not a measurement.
{"material": "amorphous Si₇₆Y₂₄ oxynitride with 69% N", "family": "silicate glasses and oxynitrides", "design": {"base": "Si", "second": "Y", "second_percent": 24, "third": null, "third_percent": 0, "fourth": null, "fourth_percent": 0, "nitrogen": 69}, "nominal_atomic_percent": {"N": 40.22, "O": 18.07, "Si": 31.7, "Y": 10.01}, "method": "One cell of this glass, which learned potentials quenched from the melt and DFT then relaxed. One cell's values scatter about the glass's. Springs kept the hot anions from pairing. So fast a quench leaves more disorder than a real glass has, and the composition may really crystallise or unmix. VASP then calculated the cells in r²SCAN+rVV10 at one k-point, without spin. A cell counts as relaxed if no force is over 0.15 eV/Å. A learned potential proposes how the ions follow a strain or a field, and directions in which it slides are pinned. That can leave one cell's modulus a fifth too high. The moduli are Voigt's averages, an upper bound. Neighbours are counted within 1.32 times the cation's usual distance to its three nearest anions, and their means are over the cations. The mean bond length averages each kind of bond's median. The formation energy is from the elements' crystals and molecules, whose runs had their own cutoff and k-meshes, with no correction. The electrons' responses are plain r²SCAN's. The spectrum is of independent electrons on a finer mesh, with the empty bands raised by HSE06's shift. Tauc's line is fitted where α is 30,000 to 200,000 per cm, and no gap is given where it ends well below the cells' lowest transitions. The index is at 633 nm, from ε∞ in a finite field, with that spectrum's dispersion.", "check_against_measurements": {"summary": "Against measurements on dense films and bulk glasses of oxides and oxynitrides, this method's mean error, and its root-mean-square error in a change, were: density 1% low and 5% (45 cases); Young's modulus 18% low and 21% (29 cases); index 1% high and 3% (34 cases); dielectric constant κ 3% low and 37% (76 cases); Tauc gap 13% low and 23% (31 cases, and 1 with no value). Over amorphous materials of all sorts, they were 1% high and 2% for 50 bond lengths, and 1% high and 13% for 53 coordination numbers. No formation energy or thermal conductivity was compared.", "properties": {"density": {"bar": "met", "least_change_taken_as_resolved": "12%"}, "Young's modulus": {"bar": "missed, with an error in a change of 21% (23% among films), against a bar of 11% and 64% for predicting no change", "least_change_taken_as_resolved": "26%"}, "refractive index": {"bar": "missed, with an error in a change of 4.1% among films, against a bar of 3.5% and 19% for predicting no change", "least_change_taken_as_resolved": "7%"}, "dielectric constant κ": {"bar": "missed, with an error in a change of 37% (45% among films), against a bar of 15% and 90% for predicting no change", "least_change_taken_as_resolved": "45%"}, "Tauc gap": {"bar": "missed, with an error in a change of 23%, against a bar of 9% and 39% for predicting no change", "least_change_taken_as_resolved": "26%"}, "mean bond length": {"bar": "missed, with an error in a change of 2.7% among films, against a bar of 2% and 22% for predicting no change", "least_change_taken_as_resolved": "4%"}, "mean coordination number": {"bar": "missed, with an error in a change of 13% (15% among films), against a bar of 10% and 69% for predicting no change", "least_change_taken_as_resolved": "17%"}}}, "atoms_in_the_cell": {"N": 40, "O": 17, "Si": 31, "Y": 10}, "density_g_per_cm3": 3.632, "youngs_modulus_gpa": 172.331, "mean_coordination": 4.561, "mean_bond_length_angstrom": 1.947, "formation_energy_ev_per_atom": -1.846, "static_dielectric_constant": 10.607, "refractive_index": 2.014, "tauc_gap_ev": 4.469, "bulk_modulus_gpa": 131.93, "shear_modulus_gpa": 67.196, "electronic_dielectric_constant": 3.932, "hse06_gap_between_levels_at_gamma_ev": 4.228, "failures": [], "structure_from_the_learned_potential": {"cubic_cell_side_angstrom": 10.59, "positions_angstrom": {"N": [[4.868, 6.887, 3.993], [8.965, 3.318, 4.631], [4.188, 3.045, 4.725], [2.87, 8.434, 5.615], [6.869, 5.315, 0.447], [0.345, 2.146, 7.511], [6.572, 7.514, 2.033], [10.47, 4.943, 7.416], [8.096, 3.515, 7.526], [7.752, 8.895, 6.81], [2.189, 4.578, 8.002], [8.787, 1.022, 6.349], [1.837, 0.925, 0.841], [5.063, 10.166, 6.407], [0.304, 2.453, 2.701], [1.112, 7.874, 1.785], [8.434, 5.939, 8.97], [6.126, 7.487, 9.364], [0.271, 4.951, 2.986], [1.166, 7.489, 7.476], [4.461, 9.451, 2.849], [1.27, 3.466, 5.334], [7.74, 5.759, 3.724], [1.992, 3.743, 0.74], [9.043, 1.632, 9.3], [10.487, 9.451, 5.929], [6.303, 4.512, 5.355], [4.072, 2.107, 2.104], [9.214, 7.465, 0.434], [8.527, 0.689, 3.527], [0.56, 6.284, 9.848], [4.24, 6.563, 0.625], [5.386, 2.535, 7.296], [2.645, 10.05, 7.91], [5.48, 4.68, 2.592], [9.673, 4.366, 0.631], [0.922, 10.239, 3.2], [1.256, 8.98, 9.965], [3.007, 5.718, 5.461], [0.537, 7.509, 4.425]], "O": [[8.439, 5.802, 6.199], [6.621, 8.797, 4.502], [3.332, 7.419, 8.891], [6.541, 2.724, 9.684], [7.633, 1.643, 1.095], [6.536, 1.916, 4.845], [5.883, 4.913, 8.538], [9.214, 8.432, 2.925], [3.68, 2.277, 9.938], [9.611, 9.824, 8.398], [6.73, 0.187, 9.483], [2.83, 0.535, 5.381], [4.335, 9.35, 10.264], [7.808, 9.653, 1.216], [9.923, 0.403, 1.147], [2.835, 4.289, 3.257], [5.304, 7.487, 6.448]], "Si": [[8.191, 1.645, 4.818], [9.207, 2.129, 7.705], [2.115, 8.539, 8.552], [6.778, 5.95, 9.482], [8.45, 0.438, 1.912], [5.563, 8.3, 3.246], [2.837, 4.158, 4.961], [9.536, 5.799, 10.34], [0.067, 3.624, 3.998], [8.167, 8.097, 1.676], [7.982, 4.697, 5.036], [6.012, 5.567, 3.991], [0.509, 3.942, 1.567], [7.56, 1.498, 10.006], [0.638, 0.885, 2.063], [0.46, 7.748, 0.208], [1.057, 5.923, 8.187], [5.572, 3.019, 5.713], [2.903, 2.26, 0.82], [4.255, 3.503, 2.975], [0.996, 3.666, 7.133], [3.975, 7.074, 5.522], [1.123, 8.172, 5.886], [6.156, 8.894, 6.162], [4.568, 7.753, 9.965], [0.329, 8.635, 3.112], [3.369, 9.906, 6.357], [5.69, 6.077, 1.38], [9.137, 9.939, 6.847], [8.85, 5.047, 7.611], [6.47, 3.409, 8.204]], "Y": [[0.699, 0.848, 5.232], [7.888, 3.97, 1.881], [8.738, 7.657, 4.96], [2.044, 6.315, 3.158], [7.842, 8.863, 9.28], [0.533, 0.582, 9.424], [4.671, 0.662, 8.696], [3.41, 4.629, 9.768], [4.616, 0.675, 4.014], [2.842, 9.486, 1.295]]}}, "structure_relaxed_by_dft": {"cubic_cell_side_angstrom": 10.583, "positions_angstrom": {"N": [[4.854, 6.881, 3.996], [8.966, 3.306, 4.622], [4.182, 3.04, 4.72], [2.87, 8.417, 5.618], [6.847, 5.309, 0.437], [0.343, 2.136, 7.503], [6.567, 7.5, 2.043], [10.462, 4.928, 7.43], [8.084, 3.509, 7.515], [7.754, 8.884, 6.805], [2.188, 4.566, 7.998], [8.782, 1.016, 6.341], [1.833, 0.936, 0.845], [5.064, 10.158, 6.399], [0.318, 2.451, 2.7], [1.118, 7.873, 1.786], [8.428, 5.949, 8.956], [6.114, 7.495, 9.36], [0.281, 4.954, 2.988], [1.154, 7.484, 7.475], [4.457, 9.449, 2.85], [1.27, 3.455, 5.336], [7.742, 5.752, 3.716], [1.999, 3.759, 0.744], [9.028, 1.628, 9.294], [10.483, 9.443, 5.915], [6.304, 4.502, 5.345], [4.063, 2.105, 2.103], [9.218, 7.443, 0.444], [8.488, 0.681, 3.516], [0.57, 6.272, 9.848], [4.224, 6.581, 0.633], [5.364, 2.535, 7.293], [2.631, 10.048, 7.894], [5.474, 4.685, 2.584], [9.666, 4.35, 0.624], [0.917, 10.231, 3.202], [1.25, 8.979, 9.962], [3.015, 5.701, 5.491], [0.536, 7.502, 4.418]], "O": [[8.446, 5.8, 6.188], [6.618, 8.781, 4.498], [3.319, 7.419, 8.887], [6.528, 2.721, 9.675], [7.622, 1.636, 1.085], [6.534, 1.916, 4.854], [5.88, 4.916, 8.518], [9.209, 8.439, 2.918], [3.673, 2.291, 9.929], [9.614, 9.815, 8.394], [6.718, 0.174, 9.472], [2.83, 0.527, 5.363], [4.316, 9.362, 10.248], [7.805, 9.633, 1.195], [9.912, 0.403, 1.147], [2.841, 4.306, 3.262], [5.309, 7.48, 6.449]], "Si": [[8.187, 1.64, 4.814], [9.196, 2.121, 7.698], [2.102, 8.541, 8.546], [6.769, 5.955, 9.466], [8.433, 0.426, 1.903], [5.558, 8.289, 3.247], [2.837, 4.149, 4.967], [9.538, 5.785, 10.325], [0.07, 3.622, 3.992], [8.16, 8.077, 1.673], [7.981, 4.687, 5.029], [6.008, 5.567, 3.99], [0.508, 3.946, 1.564], [7.545, 1.492, 9.993], [0.635, 0.883, 2.067], [0.465, 7.739, 0.21], [1.057, 5.919, 8.185], [5.562, 3.018, 5.713], [2.899, 2.269, 0.824], [4.251, 3.506, 2.968], [0.993, 3.658, 7.131], [3.975, 7.06, 5.534], [1.123, 8.159, 5.882], [6.159, 8.888, 6.162], [4.558, 7.759, 9.958], [0.328, 8.63, 3.111], [3.371, 9.893, 6.35], [5.677, 6.08, 1.373], [9.137, 9.927, 6.839], [8.84, 5.04, 7.603], [6.457, 3.405, 8.192]], "Y": [[0.71, 0.873, 5.247], [7.874, 3.965, 1.875], [8.742, 7.654, 4.954], [2.08, 6.336, 3.15], [7.854, 8.855, 9.282], [0.528, 0.592, 9.426], [4.657, 0.661, 8.7], [3.421, 4.622, 9.75], [4.637, 0.673, 4.009], [2.839, 9.489, 1.303]]}}, "run_times": ["melt and quench on the learned potential PET-MAD-S 1.6 (with VASP's single points, to correct its pressure), 6 runs (98 to 103 atoms): 7,266 to 7,664 s each on 4 vCPUs (AMD EPYC).", "r²SCAN+rVV10 relaxation in VASP, 6 runs (98 to 103 atoms): 281 to 465 s each on 16 vCPUs (AMD EPYC).", "r²SCAN response to a field in VASP, 4 runs (98 to 101 atoms): 688 to 1,427 s each on 16 vCPUs (AMD EPYC, Intel Xeon).", "r²SCAN+rVV10 force constants in VASP, 4 runs (98 to 101 atoms): 373 to 849 s each on 16 vCPUs (AMD EPYC, Intel Xeon).", "r²SCAN+rVV10 elastic constants in VASP, 6 runs (98 to 103 atoms): 628 to 1,081 s each on 16 vCPUs (AMD EPYC, Intel Xeon).", "HSE06 levels in VASP, 4 runs (98 to 101 atoms): 132 to 226 s each on 16 vCPUs (AMD EPYC, Intel Xeon).", "r²SCAN optical spectrum in VASP, 4 runs (98 to 101 atoms): 661 to 890 s each on 16 vCPUs (AMD EPYC)."]}